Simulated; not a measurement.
{"formula": "Zn8Se7S", "space_group": "F-43m", "property": "thermal expansion", "method": {"name": "the quasi-harmonic approximation to first order (Grüneisen's relation), by finite displacements in r²SCAN", "program": "The DFT code for the forces and stresses, with our own scripts for the phonons and their sums", "known_error": "In our test of r²SCAN on 31 insulators without moments, mostly simple and all bonded in three dimensions, the mean coefficient near 300 K was typically 9% from the measured one, and nine in ten were within 20%."}, "notes": ["The phonons are frozen waves at 3 special wavevectors, in supercells of up to 64 atoms, with the crystal pulled and pushed by up to 0.8%.", "The modes and the stiffness are kept as at 0 K, so above 300 K a real crystal's coefficient usually rises further than these do.", "The full quasi-harmonic approximation, which lets the crystal soften as it swells and here, as a simplification, takes each frequency as a straight line in the strain, tends to overshoot in insulators.", "The listed modes are at the volume of 0 K, and their Grüneisen parameters are for pressure from all sides. A single mode's is less sure than a group's, above all at a low frequency.", "Left out are defects, melting and other changes of phase, and any anharmonicity beyond the modes' shift with strain.", "A mean coefficient is over the directions, and at one temperature unless a range is named. The bulk moduli are Reuss's bound. Those at 0 and 300 K are the static lattice's at those temperatures' volumes, so they have only the softening that comes from swelling. The modes are grouped by frequency, and their Grüneisen parameters are weighted by heat capacity. Those, the thermal pressures and any compliances are at the volume of 0 K with zero-point motion, and the mean coefficient is the thermal pressure over three times the modulus there.", "Wavevectors q are in the reciprocal axes of the conventional cell.", "The remaining notes are on the crystal's structure and ground state.", "The gap in r²SCAN is typically 20 to 30% too narrow, by our tests."], "structure": {"cell": {"a": 11.264}, "sites": [["Zn", "16e", 0.1252, 0.1252, 0.1252], ["Zn", "16e", 0.6216, 0.6216, 0.6216], ["Se", "4a", 0, 0, 0], ["Se", "24g", 0.5006, 0.25, 0.25], ["S", "4b", 0.5, 0.5, 0.5]], "relaxed_in": "r²SCAN", "starting_structure": "an ordered model of a disordered alloy, made by putting other elements into a structure from the Materials Project or the Crystallography Open Database and relaxing it with the learned potential PET-OMat"}, "values": {"mean_linear_expansion_at_300_K_1e-6_per_K": 8.0, "mean_linear_expansion_by_temperature_1e-6_per_K": {"100 K": 3.9, "200 K": 7.1, "300 K": 8.0, "400 K": 8.3, "500 K": 8.4, "700 K": 8.6, "1000 K": 8.7, "1300 K": 8.7}, "mean_linear_expansion_from_300_to_1000_K_1e-6_per_K": 8.5, "fully_quasi_harmonic_expansion_at_300_K_1e-6_per_K": 8.3, "mean_gruneisen_parameter_at_300_K": 0.9, "mean_frequency_by_third_of_the_modes_cm-1": {"lowest": 72, "middle": 177, "highest": 231}, "gruneisen_parameter_by_third_of_the_modes": {"lowest": -0.3, "middle": 1.4, "highest": 1.7}, "part_of_mean_expansion_by_third_of_the_modes_1e-6_per_K": {"lowest": -0.9, "middle": 4.1, "highest": 4.8}, "thermal_pressure_at_300_K_MPa_per_K": 1.6, "zero_point_swelling_percent_of_volume": 0.42, "volume_at_300_K_Å3_per_atom": 22.52, "density_at_300_K_g_per_cm3": 5.11, "static_bulk_modulus_GPa": 67, "bulk_modulus_at_0_K_GPa": 66, "bulk_modulus_at_300_K_GPa": 65, "heat_capacity_at_constant_pressure_at_300_K_J_per_K_mol_atoms": 23.7, "specific_heat_at_300_K_J_per_g_K": 0.342, "calculated_wavevectors": [{"at": "q = (1/2, 0, 0)", "percent_of_zone": 25.0, "modes_as_cm-1_and_gruneisen_parameter": [[39, 0.1], [39, 0.1], [60, -1.0], [60, -1.0], [61, -0.9], [61, -0.9], [61, 1.3], [73, -0.7], [73, -0.7], [73, -0.2], [74, -0.4], [74, -0.4], [75, -0.2], [81, -0.3], [81, -0.3], [85, -0.6], [88, -0.3], [156, 0.9], [161, 1.0], [161, 0.9], [161, 0.9], [166, 1.3], [190, 1.2], [190, 1.18], [191, 1.5], [191, 1.5], [202, 2.06], [203, 1.86], [203, 1.86], [208, 1.83], [208, 1.82], [208, 1.82], [209, 1.7], [210, 1.88], [210, 1.88], [213, 1.79], [214, 1.86], [214, 1.86], [215, 1.96], [216, 1.6], [221, 1.58], [223, 1.73], [223, 1.73], [225, 1.36], [241, 1.29], [281, 1.72], [281, 1.72], [292, 1.54]]}, {"at": "q = (1/2, 1/2, 0)", "percent_of_zone": 50.0, "modes_as_cm-1_and_gruneisen_parameter": [[38, -0.6], [55, 0.2], [59, -0.8], [61, -0.7], [68, -0.1], [68, -0.2], [71, -0.7], [72, -0.6], [74, -0.8], [77, -0.5], [80, -0.1], [83, -0.4], [84, -0.3], [88, 0.7], [89, 0.0], [92, 0.3], [98, 0.2], [139, 1.0], [144, 1.1], [161, 1.2], [161, 1.2], [164, 1.1], [165, 1.1], [181, 1.18], [194, 1.49], [201, 1.76], [202, 1.71], [202, 1.95], [202, 1.93], [206, 1.76], [209, 1.66], [210, 1.88], [210, 1.89], [210, 1.78], [211, 1.72], [212, 1.79], [213, 1.88], [213, 1.91], [214, 1.92], [215, 1.58], [224, 1.67], [226, 1.65], [228, 1.52], [229, 1.41], [238, 1.31], [281, 1.72], [285, 1.67], [292, 1.57]]}, {"at": "W", "percent_of_zone": 25.0, "modes_as_cm-1_and_gruneisen_parameter": [[61, -0.4], [61, -0.4], [63, -0.4], [63, -0.3], [73, -0.1], [74, -0.2], [74, -0.1], [75, -0.2], [77, -0.3], [77, -0.4], [80, -0.1], [80, 0.0], [96, -0.1], [97, -0.1], [97, 0.1], [100, 0.2], [122, 1.1], [126, 1.2], [126, 1.1], [132, 1.2], [163, 1.2], [165, 1.2], [167, 1.2], [167, 1.2], [196, 1.5], [197, 1.53], [198, 1.68], [199, 1.65], [202, 2.08], [205, 1.85], [208, 1.79], [208, 1.79], [210, 1.9], [211, 1.87], [211, 1.91], [212, 1.84], [212, 1.89], [212, 1.9], [215, 1.96], [218, 1.58], [227, 1.71], [229, 1.68], [233, 1.3], [234, 1.38], [234, 1.32], [285, 1.67], [289, 1.65], [290, 1.57]]}]}, "ground_state": {"method": "r²SCAN", "program": "dft", "energy_above_hull_meV_per_atom": 5, "magnetic_order": "none"}, "notes_on_the_results": {"notes": ["As a check, a set that samples the zone more coarsely (2 special wavevectors, in supercells of up to 32 atoms) gives a mean coefficient of 7.9 × 10⁻⁶/K and a mean Grüneisen parameter of 0.90. Both sets were chosen by the learned potentials PET-OMAD and PET-MAD, which give 7.0 and 8.9 × 10⁻⁶/K for the mean coefficient, on structures that the potentials relaxed and DFT didn't.", "In the coarser set of wavevectors, the Grüneisen parameters of the groups of modes differ by up to 0.08, and their mean frequencies by up to 3%.", "Modes with a negative Grüneisen parameter cancel 12% of what the rest adds to the mean coefficient. In the coarser set that share is 13%.", "In DFT the crystal has no imaginary mode at the wavevectors that were calculated for these numbers, near the volume that zero-point motion gives it. It is stable throughout the zone in the learned potentials PET-OMAD, PET-MAD and PET-OMat, on structures that the potentials relaxed and DFT didn't.", "A separate calculation of its harmonic spectrum, by frozen waves, found no imaginary mode at its own wavevectors."]}, "run_times": {"this_property": ["The learned potential PET-OMAD, relaxation, and quasi-harmonic phonons in supercells (16-atom unit cell): 54 s on 4 vCPUs (AMD EPYC).", "The learned potential PET-MAD, relaxation, and quasi-harmonic phonons in supercells (16-atom unit cell): 76 s on 4 vCPUs (AMD EPYC).", "The learned potential PET-OMat, relaxation, and quasi-harmonic phonons in supercells (16-atom unit cell): 51 s on 4 vCPUs (AMD EPYC).", "r²SCAN single point, 12 runs (16 atoms, 4×4×4 k-mesh): 17 to 21 s each on 4 vCPUs (AMD EPYC), summing to 3.8 min.", "r²SCAN single point, 98 runs: from 30 s (32 atoms, 32 k-points) to 2.5 min (64 atoms, 3×3×3 k-mesh) on 16 vCPUs, summing to 1.9 h.", "Together these used 30 vCPU-hours."]}}